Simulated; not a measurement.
{"formula": "MoSe2", "space_group": "P6_3/mmc", "property": "point defect", "of": {"defect": "O on Se's site"}, "method": {"name": "r²SCAN+rVV10 supercell at one k-point, searched from several starting structures in PBEsol, corrected for its size, and set against HSE06's band edges", "program": "VASP 6.6.1, with our DFT code for the band edges and the permittivity, and pydefect 0.10.1 for the correction", "known_error": "This sort of defect wasn't checked systematically, but donors' levels deeper than 0.1 eV were 0.4 eV from measured ones on average, and anion vacancies' 0.6 eV; formation energies were 0.5 eV off for Schottky and Frenkel pairs, nearly all in halides, and a like calculation of neutral oxygen vacancies was 0.8 eV off."}, "notes": ["Charges from +2 to −2 were calculated, in a supercell of 54 atoms whose images lie 9.9 Å apart. There, at one mean-value k-point, away from Γ, VASP relaxed 13 defect structures with PBEsol, and then, with r²SCAN+rVV10, the best at each charge that the defect held. A relaxation stops, often at its first step in the second functional, once it is predicted to gain under 4 meV more in the first or 8 meV in the second, and that gain is counted. One that runs out of steps may have up to 50 meV left. The size correction (after Kumagai and Oba) uses a static permittivity of 6.5 to 16.3 by axis.", "O₂ is taken as no richer than at 1000 K and 1 bar, and all else is at 0 K.", "An electron that might trap itself beside it wasn't sought. Only the nearest neighbours are listed, so longer bonds may be left out.", "The remaining notes are on the crystal's structure and ground state.", "A real form can lie above another if it is made at high pressure or temperature. DFT can also misrank two forms, as r²SCAN puts rutile above anatase, and hcp Co above bcc."], "caution": "Some of these results are doubtful; see the notes after them.", "values": {"host_band_gap_eV": 1.48, "stable_charges": [0], "transition_levels": [], "formation_energy_with_fermi_level_at_valence_band_top_eV": {"0": 0.65}, "formation_energy_with_fermi_level_in_mid_gap_eV": 0.65, "growth_for_these_energies": {"favours_the_defect": "most", "chemical_potentials_from_elements_at_0_K_eV": {"O": -3.23, "Se": -1.12}, "in_equilibrium_with": ["solid MoO₂ from the Materials Project"]}}, "structure": {"cell": {"a": 3.309, "c": 13.224}, "sites": [["Mo", "2b", 0, 0, 0.25], ["Se", "4f", "1/3", "2/3", 0.1248]], "relaxed_in": "r²SCAN+rVV10", "starting_structure": "a calculated one from the Materials Project"}, "ground_state": {"method": "r²SCAN+rVV10", "program": "our DFT code", "energy_above_hull_meV_per_atom": 6, "magnetic_order": "none"}, "notes_on_the_results": {"notes": ["The perfect crystal gains by a distortion that a defect or a carrier set off in another calculation, so it is probably unstable at 0 K, and these numbers are for the undistorted form.", "Aligned by the mean electrostatic potential, HSE06's valence-band top lies 0.22 eV below r²SCAN+rVV10's, and its conduction-band bottom 0.20 eV above r²SCAN+rVV10's, whose gap is 1.05 eV with the supercell's settings. Unless it is said below, a deep level stays put while those edges move, so its depth changes by that edge's shift.", "The defect is neutral at every Fermi level, with no level in the gap.", "At a charge of 0, it has 3 Mo at 2.07 Å, where Se had 3 Mo at 2.53 Å, and lies 0.6 Å off the site.", "The remaining notes are on the crystal's structure and ground state.", "The crystal lies 6 meV per atom above another structure of this formula, one from the Materials Project in space group R3m.", "At its size, the gap in r²SCAN+rVV10 is typically 20 to 40% too narrow, by our tests, and can be under half the real one."]}, "run_times": {"this_property": ["Our DFT code, r²SCAN single point, 2 runs (6 atoms): 4 s (98 k-points) and 5 s (363 k-points) on 4 vCPUs (Intel Xeon).", "Our DFT code, r²SCAN single point with band energies, 4 runs (6 atoms): from 3 s (98 k-points, bands at 22 k-points) to 7 s (98 k-points, bands at 70 k-points) on 4 vCPUs, summing to 19 s.", "Our DFT code, HSE06 single point with band energies (6 atoms, 128 k-points, bands at 3 k-points): 32 s on 16 vCPUs (AMD EPYC).", "Our DFT code, r²SCAN DFPT Γ-point phonons, permittivity and Born charges with their ground state (6 atoms, 128 k-points, 128-point k-mesh for the density and further k-points of its own for the field's response): 53 s on 4 vCPUs (AMD EPYC).", "pydefect, finite-size charge corrections, 12 runs: 2 s each on 4 vCPUs (AMD EPYC), summing to 24 s.", "Its runs, timed or not, include those on the perfect crystal, and any on an element, but not those behind its hull of competing phases."]}}